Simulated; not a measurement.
{"material": "TaIr on SiGe(001)", "family": "metallic compounds on silicon and germanium", "design": {"semiconductor": "SiGe", "face": "(001)", "contact": "TaIr"}, "name": "TaIr on SiGe(001)", "semiconductor": "SiGe", "semiconductor_face": "(001)", "contact": "TaIr", "contact_structure": "relaxed from COD 1523600", "contact_space_group": "Pmma", "spin": "none, so any magnetic order is left out", "terminating_element": null, "segregated_element": null, "method": "Periodic cells of alternating semiconductor and contact, each with two interfaces and its own orientation of the contact, which takes the strain. The learned potential PET-MAD chose each cell's endings and arrangement. Our DFT code then relaxed all but the semiconductor's middle in r²SCAN (PAW, 480 eV). A barrier joins r²SCAN's Fermi level to the bulk's HSE06 band edges through the electrostatic potential in that middle, with spin–orbit coupling in the valence edge. It and the interface energy are means of the cell's two interfaces. The interface energy is against the bulk semiconductor and the strained contact, whose strain energy is the learned potential's, at the chemical potentials given, which are in the middle of any range that is left free, and against the pure element for any added atoms. That with no reservoir has each cell at the potentials that favour it least, of those that the two crystals allow. A relaxation has settled once its forces are under 0.12 eV/Å and the next step promises under 0.03 eV, or once they are under 0.35 eV/Å and two steps have gained under 0.03 eV.", "check_against_measurements": {"summary": "This method failed its comparison with measurements on such contacts. Against published barriers of 12 compound contacts on Si and Ge, half of them sputtered nitrides and most with one reading, it was 0.30 eV off (root mean square). The difference between two contacts was 0.36 eV off, which is worse than the 0.26 eV of predicting none, and had the right sign in only 7 of 18 pairs that differ by 0.2 eV or more. Three of the nitrides, including the worst miss, had an amorphous layer at the interface, which the calculation lacks, but it fails without them too. SiGe and interface energies are unchecked. So these values are this method's, and aren't known to be a real contact's.", "properties": {}}, "notes": ["every interface is clean and at 0 K; the search lets the outer 3 to 4 Å of each crystal mix, which for a reactive metal can take up most or all of the contact, as that may be only 11 Å thick", "the search is short and can miss the lowest arrangement, and the barriers have no image lowering or band bending", "the k-mesh is shifted to leave out the zone's centre, so states at a band's very edge aren't sampled; a negative barrier means that the Fermi level lies in the band, and its size is rough", "VASP supplied the band edges' small steps from the k-mesh to the true extrema, and the spin–orbit shift", "SiGe is an ordered crystal, which stands for the alloy with equal parts"], "caution": "Some of these results are doubtful; see the notes after them.", "electron_barrier_eV": 0.69, "hole_barrier_eV": 0.34, "hse06_band_gap_eV": 1.03, "interface_energy_J_per_m2": 0.66, "interface_energy_with_no_reservoir_J_per_m2": 0.82, "values_are": "means over the cells", "cells_without_a_result": 0, "barrier_standard_error_eV": 0.12, "barrier_standard_error_is": "from the difference between a cell's two interfaces", "chemical_potentials_against_the_elements_eV": {"Si": 0.01, "Ge": 0.01, "Ta": -0.64, "Ir": -0.64}, "cells": [{"contact_face": "(100)", "contact_strains_percent": [0.8, -5.4], "area_angstrom2": 92.2, "formula": "Ge48Ir44Si54Ta42", "electron_barrier_eV": 0.62, "hole_barrier_eV": 0.41, "interface_energy_J_per_m2": 0.71, "k_mesh": [6, 2, 1], "largest_force_eV_per_angstrom": 0.103, "relaxation_settled": true, "thickest_mixed_layer_angstrom": 0.7, "contact_atoms": 86, "contact_atoms_over_3.6_angstrom_from_the_semiconductors": 56, "structure_from_the_learned_potential": {"lattice_angstrom": [[3.921, 3.921, 0.0], [-11.762, 11.762, 0.0], [1.366, -4.312, 38.183]], "species": ["Ta", "Ta", "Ta", "Ta", "Ta", "Ta", "Ta", "Ir", "Ir", "Ir", "Ir", "Ir", "Ir", "Ir", "Ir", "Ir", "Ir", "Ir", "Ir", "Ir", "Ir", "Ta", "Ta", "Ta", "Ta", "Ta", "Ta", "Ta", "Si", "Si", "Si", "Si", "Si", "Si", "Ge", "Ge", "Ge", "Ge", "Ge", "Ge", "Si", "Si", "Si", "Si", "Si", "Si", "Ge", "Ge", "Ge", "Ge", "Ge", "Ge", "Si", "Si", "Si", "Si", "Si", "Si", "Ge", "Ge", "Ge", "Ge", "Ge", "Ge", "Si", "Si", "Si", "Si", "Si", "Si", "Ge", "Ge", "Ge", "Ge", "Ge", "Ge", "Si", "Si", "Si", "Si", "Si", "Si", "Ge", "Ge", "Ge", "Ge", "Ge", "Ge", "Si", "Si", "Si", "Si", "Si", "Si", "Ge", "Ge", "Ge", "Ge", "Ge", "Ge", "Si", "Si", "Si", "Si", "Si", "Si", "Ge", "Ge", "Ge", "Ge", "Ge", "Ge", "Si", "Si", "Si", "Si", "Si", "Si", "Ge", "Ge", "Ge", "Ge", "Ge", "Ge", "Ir", "Ir", "Si", "Si", "Si", "Si", "Si", "Si", "Ta", "Ta", "Ta", "Ta", "Ta", "Ta", "Ta", "Ir", "Ir", "Ir", "Ir", "Ir", "Ir", "Ir", "Ir", "Ir", "Ir", "Ir", "Ir", "Ir", "Ir", "Ta", "Ta", "Ta", "Ta", "Ta", "Ta", "Ta", "Ta", "Ta", "Ta", "Ta", "Ta", "Ta", "Ta", "Ir", "Ir", "Ir", "Ir", "Ir", "Ir", "Ir", "Ir", "Ir", "Ir", "Ir", "Ir", "Ir", "Ir", "Ta", "Ta", "Ta", "Ta", "Ta", "Ta", "Ta"], "cartesian_positions_angstrom": [[-8.965, 11.359, -16.327], [1.113, 4.613, -16.272], [-6.128, 10.794, -16.248], [-1.698, 5.198, -16.181], [-0.002, 0.151, -16.251], [-3.321, 10.232, -16.154], [-4.471, 5.787, -16.088], [0.22, 7.16, -15.586], [-8.113, 8.844, -15.637], [-7.05, 13.326, -15.653], [-0.844, 2.648, -15.626], [1.942, 2.117, -15.606], [-5.315, 8.293, -15.505], [-2.539, 7.75, -15.428], [-7.611, 11.051, -13.938], [-0.295, 4.936, -13.864], [-4.779, 10.523, -13.844], [-3.095, 5.49, -13.78], [-10.384, 11.635, -13.823], [2.487, 4.326, -13.765], [-5.904, 6.094, -13.629], [-2.291, 2.859, -13.429], [-5.633, 13.091, -13.441], [0.557, 2.411, -13.26], [-6.748, 8.632, -13.236], [-8.437, 13.519, -13.255], [-1.179, 7.408, -13.092], [-3.99, 8.083, -12.975], [0.013, 0.09, -11.916], [-7.161, 11.653, -11.675], [-0.692, 4.193, -11.646], [-4.702, 11.468, -11.567], [-5.073, 5.797, -11.446], [-3.187, 4.183, -11.405], [-2.83, 6.659, -11.041], [-4.194, 9.417, -10.445], [0.117, 2.055, -10.454], [-7.886, 13.756, -10.457], [-7.817, 9.687, -10.422], [0.103, 6.003, -10.226], [-2.133, 9.765, -9.227], [-5.896, 13.726, -9.096], [-1.808, 1.941, -9.011], [-9.765, 13.738, -9.008], [-1.88, 6.027, -8.917], [-5.98, 9.662, -8.924], [-5.899, 11.737, -7.672], [-5.924, 7.706, -7.641], [-1.955, 3.944, -7.657], [-9.79, 11.75, -7.65], [-1.954, 7.966, -7.611], [2.005, 3.917, -7.603], [-7.869, 7.819, -6.248], [-7.836, 11.763, -6.252], [0.01, 7.862, -6.243], [-3.944, 7.836, -6.256], [0.033, -0.004, -6.228], [0.007, 3.935, -6.252], [-7.841, 9.802, -4.852], [-7.841, 13.722, -4.852], [-3.921, 5.881, -4.852], [-3.921, 9.802, -4.852], [0.0, 1.96, -4.852], [0.0, 5.881, -4.852], [-5.881, 5.881, -3.465], [-5.881, 9.802, -3.465], [1.96, 5.881, -3.465], [-1.96, 5.881, -3.465], [-9.802, 9.802, -3.465], [1.96, 1.96, -3.465], [-5.881, 7.841, -2.079], [-5.881, 11.762, -2.079], [-1.96, 3.921, -2.079], [-1.96, 7.841, -2.079], [-9.802, 11.762, -2.079], [1.96, 3.921, -2.079], [0.0, 7.841, -0.693], [-3.921, 7.841, -0.693], [0.0, 0.0, -0.693], [0.0, 3.921, -0.693], [-3.921, 11.762, -0.693], [-7.841, 11.762, -0.693], [-3.921, 5.881, 0.693], [-3.921, 9.802, 0.693], [0.0, 1.96, 0.693], [0.0, 5.881, 0.693], [-7.841, 9.802, 0.693], [-7.841, 13.722, 0.693], [1.96, 5.881, 2.079], [-1.96, 5.881, 2.079], [-9.802, 9.802, 2.079], [1.96, 1.96, 2.079], [-5.881, 5.881, 2.079], [-5.881, 9.802, 2.079], [-1.96, 3.921, 3.465], [-1.96, 7.841, 3.465], [-9.802, 11.762, 3.465], [1.96, 3.921, 3.465], [-5.881, 7.841, 3.465], [-5.881, 11.762, 3.465], [0.0, 0.0, 4.852], [0.0, 3.921, 4.852], [-3.921, 11.762, 4.852], [-7.841, 11.762, 4.852], [0.0, 7.841, 4.852], [-3.921, 7.841, 4.852], [0.025, 1.973, 6.259], [-0.029, 5.872, 6.272], [-7.891, 9.793, 6.245], [-7.852, 13.744, 6.267], [-3.921, 5.881, 6.244], [-3.843, 9.78, 6.22], [-5.84, 9.647, 7.481], [1.966, 5.808, 7.6], [-2.005, 5.772, 7.665], [-5.934, 13.733, 7.69], [-1.918, 9.772, 7.678], [1.977, 2.256, 7.682], [-5.817, 11.608, 8.843], [-1.984, 3.777, 8.958], [-5.81, 7.904, 9.142], [2.085, 4.152, 9.35], [-10.008, 12.692, 9.59], [-2.245, 6.864, 9.788], [-9.825, 10.297, 9.977], [-1.789, 9.38, 9.962], [-7.936, 8.504, 10.211], [-7.564, 10.84, 10.251], [-0.066, 3.45, 10.433], [0.011, 7.79, 10.462], [-3.951, 8.673, 10.499], [-8.185, 14.108, 10.621], [0.188, 0.84, 11.743], [-3.999, 6.316, 11.946], [-5.799, 11.524, 11.993], [1.444, 5.297, 12.007], [-1.266, 5.736, 12.056], [-6.79, 6.946, 12.022], [-8.82, 12.033, 12.125], [-7.716, 9.513, 12.543], [-4.936, 8.955, 12.571], [-2.128, 8.329, 12.656], [-0.475, 3.282, 12.734], [-6.695, 13.942, 12.651], [2.295, 2.798, 12.679], [-3.256, 3.844, 12.72], [-4.416, 11.206, 14.307], [-7.237, 11.724, 14.332], [-5.497, 6.707, 14.333], [0.076, 5.568, 14.454], [-2.715, 6.131, 14.403], [2.839, 5.011, 14.389], [-10.112, 12.307, 14.397], [-3.605, 8.664, 14.946], [-9.22, 9.8, 14.968], [-6.42, 9.221, 14.959], [-8.119, 14.261, 15.008], [-0.8, 8.097, 15.017], [0.857, 3.063, 15.092], [-1.914, 3.62, 15.11], [1.42, 0.563, 16.988], [-7.526, 11.774, 16.933], [2.551, 5.053, 16.997], [-3.027, 6.175, 16.986], [-0.226, 5.624, 17.055], [-1.915, 10.646, 16.923], [-4.726, 11.212, 16.905], [-5.62, 13.734, 17.542], [-6.744, 9.26, 17.53], [3.325, 2.537, 17.58], [-2.245, 3.668, 17.672], [0.525, 3.104, 17.652], [-1.123, 8.141, 17.591], [-3.937, 8.697, 17.525], [-8.953, 12.049, 19.368], [-6.154, 11.492, 19.362], [0.002, 0.854, 19.423], [-1.674, 5.894, 19.456], [1.138, 5.346, 19.491], [-4.485, 6.448, 19.368], [-3.362, 10.926, 19.317], [-7.047, 14.014, 19.954], [-8.17, 9.537, 19.96], [1.91, 2.824, 20.019], [-3.691, 3.939, 20.064], [-0.887, 3.387, 20.124], [-2.579, 8.408, 19.95], [-5.382, 8.965, 19.927]]}, "structure_relaxed_in_r2scan": {"lattice_angstrom": [[3.921, 3.921, 0.0], [-11.762, 11.762, 0.0], [0.141, -4.127, 37.918]], "species": ["Ta", "Ta", "Ta", "Ta", "Ta", "Ta", "Ta", "Ir", "Ir", "Ir", "Ir", "Ir", "Ir", "Ir", "Ir", "Ir", "Ir", "Ir", "Ir", "Ir", "Ir", "Ta", "Ta", "Ta", "Ta", "Ta", "Ta", "Ta", "Si", "Si", "Si", "Si", "Si", "Si", "Ge", "Ge", "Ge", "Ge", "Ge", "Ge", "Si", "Si", "Si", "Si", "Si", "Si", "Ge", "Ge", "Ge", "Ge", "Ge", "Ge", "Si", "Si", "Si", "Si", "Si", "Si", "Ge", "Ge", "Ge", "Ge", "Ge", "Ge", "Si", "Si", "Si", "Si", "Si", "Si", "Ge", "Ge", "Ge", "Ge", "Ge", "Ge", "Si", "Si", "Si", "Si", "Si", "Si", "Ge", "Ge", "Ge", "Ge", "Ge", "Ge", "Si", "Si", "Si", "Si", "Si", "Si", "Ge", "Ge", "Ge", "Ge", "Ge", "Ge", "Si", "Si", "Si", "Si", "Si", "Si", "Ge", "Ge", "Ge", "Ge", "Ge", "Ge", "Si", "Si", "Si", "Si", "Si", "Si", "Ge", "Ge", "Ge", "Ge", "Ge", "Ge", "Ir", "Ir", "Si", "Si", "Si", "Si", "Si", "Si", "Ta", "Ta", "Ta", "Ta", "Ta", "Ta", "Ta", "Ir", "Ir", "Ir", "Ir", "Ir", "Ir", "Ir", "Ir", "Ir", "Ir", "Ir", "Ir", "Ir", "Ir", "Ta", "Ta", "Ta", "Ta", "Ta", "Ta", "Ta", "Ta", "Ta", "Ta", "Ta", "Ta", "Ta", "Ta", "Ir", "Ir", "Ir", "Ir", "Ir", "Ir", "Ir", "Ir", "Ir", "Ir", "Ir", "Ir", "Ir", "Ir", "Ta", "Ta", "Ta", "Ta", "Ta", "Ta", "Ta"], "cartesian_positions_angstrom": [[-9.0, 11.337, -16.306], [1.143, 4.607, -16.225], [-6.144, 10.755, -16.195], [-1.722, 5.188, -16.152], [0.013, 0.138, -16.232], [-3.288, 10.244, -16.121], [-4.472, 5.766, -16.079], [0.182, 7.121, -15.583], [-8.187, 8.818, -15.636], [-7.118, 13.279, -15.629], [-0.876, 2.661, -15.616], [1.904, 2.116, -15.613], [-5.318, 8.301, -15.479], [-2.57, 7.755, -15.463], [-7.694, 10.993, -13.907], [-0.341, 4.927, -13.862], [-4.817, 10.516, -13.806], [-3.134, 5.504, -13.8], [-10.442, 11.648, -13.843], [2.471, 4.338, -13.816], [-5.929, 6.08, -13.632], [-2.344, 2.86, -13.419], [-5.767, 13.097, -13.435], [0.577, 2.443, -13.243], [-6.754, 8.602, -13.322], [-8.507, 13.517, -13.148], [-1.239, 7.413, -13.081], [-3.973, 8.067, -12.867], [-0.048, 0.103, -11.917], [-7.213, 11.644, -11.662], [-0.814, 4.26, -11.645], [-4.757, 11.489, -11.552], [-5.066, 5.757, -11.446], [-3.262, 4.106, -11.336], [-2.784, 6.621, -10.991], [-4.221, 9.429, -10.438], [0.105, 2.072, -10.469], [-7.911, 13.755, -10.432], [-7.828, 9.663, -10.397], [0.096, 5.939, -10.149], [-2.158, 9.78, -9.224], [-5.918, 13.726, -9.074], [-1.791, 1.911, -8.983], [-9.797, 13.724, -8.977], [-1.884, 6.035, -8.858], [-5.98, 9.669, -8.9], [-5.888, 11.74, -7.66], [-5.916, 7.709, -7.633], [-1.976, 3.933, -7.665], [-9.801, 11.74, -7.618], [-1.954, 7.985, -7.594], [1.996, 3.902, -7.578], [-7.854, 7.819, -6.239], [-7.828, 11.761, -6.246], [0.006, 7.86, -6.228], [-3.938, 7.842, -6.243], [0.018, -0.012, -6.214], [-0.015, 3.938, -6.249], [-7.841, 9.802, -4.852], [-7.841, 13.722, -4.852], [-3.921, 5.881, -4.852], [-3.921, 9.802, -4.852], [0.0, 1.96, -4.852], [0.0, 5.881, -4.852], [-5.881, 5.881, -3.465], [-5.881, 9.802, -3.465], [1.96, 5.881, -3.465], [-1.96, 5.881, -3.465], [-9.802, 9.802, -3.465], [1.96, 1.96, -3.465], [-5.881, 7.841, -2.079], [-5.881, 11.762, -2.079], [-1.96, 3.921, -2.079], [-1.96, 7.841, -2.079], [-9.802, 11.762, -2.079], [1.96, 3.921, -2.079], [0.0, 7.841, -0.693], [-3.921, 7.841, -0.693], [0.0, 0.0, -0.693], [0.0, 3.921, -0.693], [-3.921, 11.762, -0.693], [-7.841, 11.762, -0.693], [-3.921, 5.881, 0.693], [-3.921, 9.802, 0.693], [0.0, 1.96, 0.693], [0.0, 5.881, 0.693], [-7.841, 9.802, 0.693], [-7.841, 13.722, 0.693], [1.96, 5.881, 2.079], [-1.96, 5.881, 2.079], [-9.802, 9.802, 2.079], [1.96, 1.96, 2.079], [-5.881, 5.881, 2.079], [-5.881, 9.802, 2.079], [-1.96, 3.921, 3.465], [-1.96, 7.841, 3.465], [-9.802, 11.762, 3.465], [1.96, 3.921, 3.465], [-5.881, 7.841, 3.465], [-5.881, 11.762, 3.465], [0.0, 0.0, 4.852], [0.0, 3.921, 4.852], [-3.921, 11.762, 4.852], [-7.841, 11.762, 4.852], [0.0, 7.841, 4.852], [-3.921, 7.841, 4.852], [0.024, 1.986, 6.277], [-0.007, 5.88, 6.265], [-7.883, 9.789, 6.234], [-7.896, 13.744, 6.256], [-3.926, 5.884, 6.221], [-3.839, 9.777, 6.217], [-5.838, 9.618, 7.475], [1.972, 5.846, 7.628], [-2.004, 5.826, 7.623], [-5.946, 13.712, 7.584], [-1.921, 9.838, 7.647], [1.97, 2.252, 7.743], [-5.872, 11.578, 8.86], [-1.994, 3.862, 8.941], [-5.837, 7.946, 9.218], [2.101, 4.248, 9.444], [-10.108, 12.566, 9.566], [-2.282, 6.999, 9.708], [-9.812, 10.12, 9.861], [-1.83, 9.478, 9.923], [-7.994, 8.527, 10.21], [-7.679, 10.938, 10.231], [-0.099, 3.609, 10.435], [-0.016, 7.957, 10.38], [-3.966, 8.826, 10.509], [-8.186, 14.164, 10.552], [0.081, 0.995, 11.657], [-4.06, 6.46, 11.846], [-5.909, 11.644, 11.94], [1.353, 5.402, 12.091], [-1.386, 5.824, 11.949], [-6.882, 7.026, 12.004], [-8.948, 12.134, 12.053], [-7.817, 9.609, 12.488], [-5.051, 9.042, 12.555], [-2.225, 8.418, 12.589], [-0.605, 3.364, 12.75], [-6.833, 14.081, 12.584], [2.181, 2.909, 12.627], [-3.405, 3.926, 12.659], [-4.538, 11.301, 14.266], [-7.366, 11.807, 14.277], [-5.62, 6.797, 14.317], [-0.057, 5.672, 14.432], [-2.85, 6.213, 14.342], [2.759, 5.1, 14.414], [-10.223, 12.377, 14.349], [-3.765, 8.77, 14.877], [-9.382, 9.885, 14.885], [-6.587, 9.309, 14.894], [-8.292, 14.314, 14.946], [-0.97, 8.18, 14.948], [0.712, 3.166, 15.057], [-2.073, 3.717, 15.043], [0.781, 0.707, 16.853], [-8.174, 11.899, 16.794], [1.93, 5.199, 16.882], [-3.67, 6.317, 16.833], [-0.859, 5.773, 16.923], [-2.548, 10.778, 16.796], [-5.357, 11.355, 16.776], [-6.289, 13.864, 17.394], [-7.391, 9.388, 17.397], [2.672, 2.672, 17.46], [-2.903, 3.813, 17.537], [-0.132, 3.251, 17.538], [-1.787, 8.266, 17.464], [-4.59, 8.828, 17.397], [-9.639, 12.165, 19.214], [-6.829, 11.615, 19.187], [-0.672, 0.974, 19.27], [-2.366, 6.026, 19.294], [0.458, 5.476, 19.327], [-5.172, 6.561, 19.224], [-4.043, 11.042, 19.164], [-7.729, 14.127, 19.814], [-8.87, 9.657, 19.794], [1.216, 2.931, 19.868], [-4.404, 4.059, 19.897], [-1.602, 3.515, 19.942], [-3.304, 8.536, 19.802], [-6.108, 9.075, 19.797]]}}, {"contact_face": "(100)", "contact_strains_percent": [-3.1, -4.2], "area_angstrom2": 76.9, "formula": "Ge40Ir38Si45Ta35", "electron_barrier_eV": 0.76, "hole_barrier_eV": 0.27, "interface_energy_J_per_m2": 0.61, "rough_electron_barriers_at_the_semiconductors_upper_and_lower_faces_from_the_field_in_its_middle_eV": [0.51, 1.0], "k_mesh": [6, 2, 1], "largest_force_eV_per_angstrom": 0.07, "relaxation_settled": true, "thickest_mixed_layer_angstrom": 3.1, "contact_atoms": 73, "contact_atoms_over_3.6_angstrom_from_the_semiconductors": 45, "structure_from_the_learned_potential": {"lattice_angstrom": [[3.921, 3.921, 0.0], [-11.762, 7.841, 0.0], [1.989, -1.83, 38.541]], "species": ["Ta", "Ta", "Ta", "Ta", "Ta", "Ta", "Ir", "Ir", "Ir", "Ir", "Ir", "Ir", "Si", "Ir", "Ir", "Ir", "Ir", "Ir", "Ta", "Ir", "Ta", "Ta", "Ta", "Ta", "Si", "Si", "Si", "Si", "Ge", "Ge", "Ir", "Ge", "Ge", "Ge", "Si", "Si", "Si", "Si", "Si", "Ge", "Ge", "Ge", "Ge", "Ge", "Si", "Si", "Si", "Si", "Si", "Ge", "Ge", "Ge", "Ge", "Ge", "Si", "Si", "Si", "Si", "Si", "Ge", "Ge", "Ge", "Ge", "Ge", "Si", "Si", "Si", "Si", "Si", "Ge", "Ge", "Ge", "Ge", "Ge", "Si", "Si", "Si", "Si", "Si", "Ge", "Ge", "Ge", "Ge", "Ge", "Si", "Si", "Si", "Si", "Si", "Ge", "Ge", "Ge", "Ge", "Ge", "Si", "Si", "Si", "Si", "Si", "Ge", "Ge", "Ge", "Ge", "Ge", "Ir", "Si", "Si", "Si", "Si", "Si", "Ta", "Ta", "Ta", "Ta", "Ta", "Ta", "Ir", "Ir", "Ir", "Ir", "Ir", "Ir", "Ir", "Ir", "Ir", "Ir", "Ir", "Ir", "Ta", "Ta", "Ta", "Ta", "Ta", "Ta", "Ta", "Ta", "Ta", "Ta", "Ta", "Ta", "Ir", "Ir", "Ir", "Ir", "Ir", "Ir", "Ir", "Ir", "Ir", "Ir", "Ir", "Ir", "Ta", "Ta", "Ta", "Ta", "Ta", "Ta"], "cartesian_positions_angstrom": [[1.821, 3.92, -16.374], [-0.167, 1.98, -16.367], [-6.745, 8.484, -16.382], [-8.703, 6.529, -16.366], [-3.473, 5.195, -16.33], [-1.516, 7.141, -16.344], [-0.835, 4.539, -15.711], [-2.862, 2.557, -15.679], [-6.149, 5.794, -15.759], [-4.159, 7.82, -15.758], [-9.354, 9.099, -15.705], [-7.379, 11.085, -15.663], [-5.162, 6.765, -13.801], [0.854, 2.927, -13.936], [-7.617, 7.371, -13.953], [-5.682, 9.325, -13.926], [-1.198, 1.028, -13.855], [-2.624, 6.24, -13.946], [-1.998, 3.707, -13.493], [-4.68, 4.286, -13.873], [0.048, 5.536, -13.117], [-8.296, 9.981, -13.402], [-10.365, 8.122, -13.253], [-3.252, 8.736, -13.11], [-0.379, 2.487, -11.988], [1.993, 3.797, -11.898], [-3.885, 3.963, -11.658], [-5.941, 10.029, -11.698], [-8.22, 8.051, -11.493], [-3.826, 6.13, -10.582], [-8.021, 10.483, -10.649], [0.033, 5.735, -10.425], [-7.671, 5.818, -10.503], [0.039, 1.211, -10.022], [-1.958, 5.857, -9.066], [-5.753, 5.927, -9.05], [-6.061, 9.88, -9.138], [-9.65, 9.842, -9.02], [-1.999, 1.883, -8.924], [-5.854, 3.922, -7.679], [-1.977, 3.916, -7.636], [-5.905, 7.9, -7.703], [-9.706, 7.854, -7.648], [1.886, 3.877, -7.532], [0.03, 0.003, -6.275], [-3.926, 7.861, -6.293], [-7.806, 7.833, -6.233], [-0.053, 3.912, -6.198], [-3.931, 3.922, -6.245], [0.0, 1.96, -4.852], [-7.841, 5.881, -4.852], [-7.841, 9.802, -4.852], [0.0, 5.881, -4.852], [-3.921, 5.881, -4.852], [-5.881, 9.802, -3.465], [-1.96, 5.881, -3.465], [-5.881, 5.881, -3.465], [1.96, 1.96, -3.465], [-1.96, 1.96, -3.465], [-9.802, 7.841, -2.079], [-5.881, 3.921, -2.079], [-5.881, 7.841, -2.079], [1.96, 3.921, -2.079], [-1.96, 3.921, -2.079], [-3.921, 7.841, -0.693], [0.0, 3.921, -0.693], [-3.921, 3.921, -0.693], [-7.841, 7.841, -0.693], [0.0, 0.0, -0.693], [-7.841, 5.881, 0.693], [0.0, 5.881, 0.693], [-3.921, 5.881, 0.693], [-7.841, 9.802, 0.693], [0.0, 1.96, 0.693], [-1.96, 5.881, 2.079], [1.96, 1.96, 2.079], [-1.96, 1.96, 2.079], [-5.881, 5.881, 2.079], [-5.881, 9.802, 2.079], [-5.881, 3.921, 3.465], [1.96, 3.921, 3.465], [-1.96, 3.921, 3.465], [-5.881, 7.841, 3.465], [-9.802, 7.841, 3.465], [0.0, 3.921, 4.852], [-7.841, 7.841, 4.852], [0.0, 0.0, 4.852], [-3.921, 3.921, 4.852], [-3.921, 7.841, 4.852], [-0.003, 5.879, 6.213], [-7.849, 9.791, 6.25], [0.037, 1.988, 6.278], [-3.874, 5.87, 6.266], [-7.908, 5.878, 6.231], [-5.93, 5.774, 7.52], [-1.989, 2.084, 7.59], [-5.932, 9.721, 7.678], [-9.738, 9.838, 7.697], [-1.878, 5.857, 7.702], [-5.966, 7.675, 8.889], [2.237, 4.108, 8.961], [-5.773, 3.932, 9.026], [-1.912, 3.93, 9.154], [-10.062, 6.968, 9.757], [-9.808, 9.535, 10.055], [-3.913, 7.177, 10.071], [0.346, 3.591, 10.344], [-7.823, 7.807, 10.442], [-3.946, 4.668, 10.505], [-0.297, 1.21, 10.656], [-1.617, 3.418, 12.034], [-8.011, 9.927, 12.129], [-6.766, 4.618, 12.189], [-9.963, 7.878, 12.26], [0.404, 5.336, 12.348], [-4.809, 6.622, 12.357], [-7.355, 7.24, 12.708], [1.126, 2.701, 12.714], [-4.158, 4.004, 12.748], [-0.881, 0.772, 12.838], [-2.17, 5.961, 12.854], [-5.43, 9.234, 12.892], [-9.008, 8.924, 14.544], [-0.526, 4.274, 14.532], [-2.485, 2.374, 14.585], [-3.783, 7.596, 14.602], [-7.102, 10.882, 14.609], [-5.782, 5.608, 14.629], [-6.379, 8.285, 15.211], [0.169, 1.736, 15.198], [-8.362, 6.34, 15.209], [-3.116, 4.998, 15.212], [2.103, 3.701, 15.235], [-1.151, 6.94, 15.235], [-7.413, 3.984, 17.182], [-10.694, 7.237, 17.172], [-2.192, 2.652, 17.18], [-5.449, 5.94, 17.179], [-8.729, 9.194, 17.16], [-0.235, 4.614, 17.148], [-6.069, 8.592, 17.8], [-1.498, 0.093, 17.813], [-4.752, 3.365, 17.801], [-8.037, 6.636, 17.796], [0.462, 2.055, 17.789], [-2.79, 5.325, 17.782], [-4.43, 6.965, 19.615], [-7.701, 10.225, 19.618], [-3.127, 1.722, 19.617], [-6.392, 5.004, 19.61], [-9.664, 8.265, 19.614], [-1.168, 3.685, 19.631], [-9.06, 5.599, 20.244], [-0.565, 1.027, 20.262], [-3.814, 4.299, 20.24], [-7.099, 7.557, 20.236], [1.398, 2.982, 20.235], [-1.854, 6.261, 20.221]]}, "structure_relaxed_in_r2scan": {"lattice_angstrom": [[3.921, 3.921, 0.0], [-11.762, 7.841, 0.0], [-0.05, -3.764, 38.302]], "species": ["Ta", "Ta", "Ta", "Ta", "Ta", "Ta", "Ir", "Ir", "Ir", "Ir", "Ir", "Ir", "Si", "Ir", "Ir", "Ir", "Ir", "Ir", "Ta", "Ir", "Ta", "Ta", "Ta", "Ta", "Si", "Si", "Si", "Si", "Ge", "Ge", "Ir", "Ge", "Ge", "Ge", "Si", "Si", "Si", "Si", "Si", "Ge", "Ge", "Ge", "Ge", "Ge", "Si", "Si", "Si", "Si", "Si", "Ge", "Ge", "Ge", "Ge", "Ge", "Si", "Si", "Si", "Si", "Si", "Ge", "Ge", "Ge", "Ge", "Ge", "Si", "Si", "Si", "Si", "Si", "Ge", "Ge", "Ge", "Ge", "Ge", "Si", "Si", "Si", "Si", "Si", "Ge", "Ge", "Ge", "Ge", "Ge", "Si", "Si", "Si", "Si", "Si", "Ge", "Ge", "Ge", "Ge", "Ge", "Si", "Si", "Si", "Si", "Si", "Ge", "Ge", "Ge", "Ge", "Ge", "Ir", "Si", "Si", "Si", "Si", "Si", "Ta", "Ta", "Ta", "Ta", "Ta", "Ta", "Ir", "Ir", "Ir", "Ir", "Ir", "Ir", "Ir", "Ir", "Ir", "Ir", "Ir", "Ir", "Ta", "Ta", "Ta", "Ta", "Ta", "Ta", "Ta", "Ta", "Ta", "Ta", "Ta", "Ta", "Ir", "Ir", "Ir", "Ir", "Ir", "Ir", "Ir", "Ir", "Ir", "Ir", "Ir", "Ir", "Ta", "Ta", "Ta", "Ta", "Ta", "Ta"], "cartesian_positions_angstrom": [[1.838, 3.961, -16.361], [-0.143, 2.018, -16.321], [-6.724, 8.541, -16.323], [-8.693, 6.585, -16.311], [-3.461, 5.225, -16.263], [-1.511, 7.167, -16.243], [-0.831, 4.55, -15.705], [-2.866, 2.573, -15.684], [-6.178, 5.803, -15.754], [-4.186, 7.807, -15.726], [-9.378, 9.119, -15.66], [-7.415, 11.105, -15.631], [-5.187, 6.787, -13.734], [0.851, 2.957, -13.902], [-7.589, 7.414, -13.938], [-5.661, 9.389, -13.878], [-1.203, 1.045, -13.869], [-2.653, 6.272, -13.883], [-1.962, 3.721, -13.502], [-4.691, 4.332, -13.863], [0.053, 5.604, -13.102], [-8.296, 10.032, -13.351], [-10.36, 8.154, -13.21], [-3.255, 8.78, -13.104], [-0.426, 2.454, -11.972], [1.973, 3.851, -11.885], [-3.814, 3.986, -11.679], [-5.92, 10.089, -11.637], [-8.221, 8.038, -11.502], [-3.839, 6.114, -10.558], [-8.022, 10.48, -10.656], [0.051, 5.742, -10.401], [-7.664, 5.773, -10.512], [0.046, 1.203, -10.017], [-1.96, 5.845, -9.052], [-5.761, 5.91, -9.028], [-6.136, 9.894, -9.096], [-9.658, 9.844, -9.011], [-1.98, 1.902, -8.915], [-5.837, 3.912, -7.667], [-1.968, 3.914, -7.618], [-5.907, 7.898, -7.702], [-9.706, 7.87, -7.638], [1.876, 3.876, -7.536], [0.022, 0.004, -6.268], [-3.918, 7.86, -6.293], [-7.806, 7.829, -6.224], [-0.05, 3.917, -6.188], [-3.92, 3.918, -6.233], [0.0, 1.96, -4.852], [-7.841, 5.881, -4.852], [-7.841, 9.802, -4.852], [0.0, 5.881, -4.852], [-3.921, 5.881, -4.852], [-5.881, 9.802, -3.465], [-1.96, 5.881, -3.465], [-5.881, 5.881, -3.465], [1.96, 1.96, -3.465], [-1.96, 1.96, -3.465], [-9.802, 7.841, -2.079], [-5.881, 3.921, -2.079], [-5.881, 7.841, -2.079], [1.96, 3.921, -2.079], [-1.96, 3.921, -2.079], [-3.921, 7.841, -0.693], [0.0, 3.921, -0.693], [-3.921, 3.921, -0.693], [-7.841, 7.841, -0.693], [0.0, 0.0, -0.693], [-7.841, 5.881, 0.693], [0.0, 5.881, 0.693], [-3.921, 5.881, 0.693], [-7.841, 9.802, 0.693], [0.0, 1.96, 0.693], [-1.96, 5.881, 2.079], [1.96, 1.96, 2.079], [-1.96, 1.96, 2.079], [-5.881, 5.881, 2.079], [-5.881, 9.802, 2.079], [-5.881, 3.921, 3.465], [1.96, 3.921, 3.465], [-1.96, 3.921, 3.465], [-5.881, 7.841, 3.465], [-9.802, 7.841, 3.465], [0.0, 3.921, 4.852], [-7.841, 7.841, 4.852], [0.0, 0.0, 4.852], [-3.921, 3.921, 4.852], [-3.921, 7.841, 4.852], [-0.019, 5.876, 6.209], [-7.849, 9.788, 6.244], [0.03, 1.986, 6.264], [-3.88, 5.876, 6.271], [-7.907, 5.878, 6.221], [-5.936, 5.787, 7.523], [-1.995, 2.092, 7.569], [-5.924, 9.737, 7.665], [-9.757, 9.845, 7.655], [-1.88, 5.876, 7.703], [-5.979, 7.694, 8.889], [2.25, 4.111, 8.932], [-5.746, 3.958, 9.04], [-1.956, 3.944, 9.159], [-10.067, 7.044, 9.726], [-9.838, 9.589, 10.008], [-3.919, 7.184, 10.026], [0.368, 3.64, 10.348], [-7.835, 7.864, 10.443], [-3.951, 4.774, 10.557], [-0.302, 1.276, 10.641], [-1.677, 3.471, 11.903], [-8.066, 10.014, 12.073], [-6.793, 4.678, 12.138], [-9.976, 7.924, 12.257], [0.344, 5.391, 12.355], [-4.842, 6.716, 12.34], [-7.381, 7.3, 12.751], [1.075, 2.762, 12.63], [-4.212, 4.07, 12.795], [-0.912, 0.836, 12.812], [-2.225, 6.012, 12.839], [-5.473, 9.304, 12.889], [-9.083, 8.995, 14.506], [-0.6, 4.315, 14.521], [-2.554, 2.448, 14.546], [-3.843, 7.663, 14.594], [-7.167, 10.935, 14.58], [-5.842, 5.667, 14.613], [-6.4, 8.376, 15.19], [0.132, 1.8, 15.186], [-8.389, 6.436, 15.197], [-3.154, 5.101, 15.189], [2.038, 3.795, 15.158], [-1.18, 7.031, 15.24], [-7.144, 4.383, 17.105], [-10.419, 7.625, 17.067], [-1.934, 3.034, 17.084], [-5.177, 6.335, 17.072], [-8.464, 9.592, 17.049], [0.02, 4.995, 17.041], [-5.792, 8.995, 17.712], [-1.227, 0.491, 17.682], [-4.469, 3.771, 17.713], [-7.752, 7.044, 17.698], [0.742, 2.45, 17.689], [-2.507, 5.729, 17.698], [-4.159, 7.358, 19.485], [-7.431, 10.625, 19.473], [-2.854, 2.114, 19.509], [-6.119, 5.404, 19.497], [-9.378, 8.668, 19.476], [-0.892, 4.078, 19.488], [-8.798, 5.983, 20.128], [-0.292, 1.424, 20.096], [-3.53, 4.699, 20.12], [-6.841, 7.952, 20.14], [1.668, 3.384, 20.123], [-1.584, 6.666, 20.129]]}}], "notes_on_the_results": {"notes": ["at hole barriers under 0.13 eV the Fermi level is inside r²SCAN's own valence band, whose holes may hold the barrier up", "in 1 of its 2 cells the two crystals have mixed, so the interface isn't abrupt: the barrier there is that of the mixed layer found, and not of the contact's own crystal and face, and the interface energy includes the heat of that reaction, as far as this thin cell and short search let it go", "the search could add or remove atoms at the chemical potentials given, as if from a reservoir, and the interface energy includes what that gained; had the two crystals been their only source, with pure elements left over, the same cells would give 0.82 J/m², or less if those elements reacted in turn", "in cells 1 and 2 the thin contact has sheared, changed its structure or lost its order, as most atoms in its middle have left its crystal's sites, and the interface energy includes what that gained"]}, "run_times": ["structure search with the learned potential PET-MAD, 3 runs (158 to 188 atoms): 831 to 1,024 s each on 16 vCPUs (AMD EPYC, Intel Xeon).", "r²SCAN relaxation in our DFT code, 2 runs (158 to 188 atoms): 1,383 to 1,734 s each on 16 vCPUs (AMD EPYC).", "r²SCAN single point in our DFT code (188 atoms): 731 s on 60 vCPUs (Intel Xeon).", "r²SCAN single point in our DFT code (158 atoms): 379 s on 16 vCPUs (Intel Xeon)."]}